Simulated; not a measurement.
{"material": "amorphous Y₂Zn₂O₅ on 4H-SiC", "family": "amorphous insulators on GaN and silicon carbide", "design": {"channel": "4H-SiC", "host": "Y", "guest": "Zn", "share": 0.5, "nitrogen": 0}, "what": "one cell of amorphous Y₂Zn₂O₅", "formula": "Y26Zn26O65", "method": "Quenched from the melt with the learned potential PET-MAD, which also gave the vibrations, and relaxed with its cell in r²SCAN (our DFT code). The gap with vibrations is from one snapshot, so its difference from the gap at rest is noisy. A gap is at Γ. It passes over one filled level for every 20 anions, and up to as many empty ones that are spread over fewer than ten atoms. The optical permittivity is from r²SCAN in VASP.", "check_against_measurements": {"summary": "Barriers for holes were compared with 18 photoemission values from three groups, mostly of simple oxides on GaN. A change of insulator within one group's values was 0.63 eV off, against 1.03 eV for predicting no change, but among the metal oxides alone it was hardly better than predicting no change. Barriers for electrons failed the same check (1.6 eV off, no better than no change), and oxynitrides, the interface's own dipole and the other properties are unchecked.", "properties": {"barrier for holes": {"bar": "missed, with an error in a change of 0.63 eV, where 0.5 was allowed and predicting no change gives 1.03", "least_change_taken_as_resolved": "0.65 eV"}}, "failed": {"barrier for electrons": "an error in a change of 1.63 eV, against a bar of 0.50 and 1.60 for predicting no change"}}, "known_limit": "Against 12 measured cases on GaN and SiC, ten of this method's conduction edges were within about 0.8 eV, as often high as low. MgO's was about 3 eV too low, and that of an oxide of Al and Ti 1.5 eV too high. So a change in the barrier for electrons between insulators was no better than predicting none.", "caveats": ["By our own rule, a cell is partly crystallised if its cations' strongest Bragg peak is over half a perfect crystal's. Glassy ones have 0.15 to 0.4 of it, and some lie between.", "The hybrid's gaps of these glasses can miss those of real films by about 2 eV either way. Silica's is 9.9 eV against a measured 8.9 (Afanas'ev and Stesmans, 2000), and MgO's barriers on GaN are 2.3 eV for holes and 0.1 for electrons, against a measured 1.2 and 2.8 (Supardan and colleagues, 2019)."], "quench_ps": 14.7, "partly_crystallised": false, "density_g_cm3": 5.138, "optical_permittivity_zz": 3.816, "gap_ev": {"r2scan": 2.822, "hse06": 3.917, "dielectric_dependent_pbe0": 4.759, "dielectric_dependent_pbe0_with_vibrations": 4.526}, "cations": {"Y": {"anions_around": 6.077, "median_bond_angstrom": 2.276}, "Zn": {"anions_around": 3.962, "median_bond_angstrom": 1.986}}, "largest_force_left_ev_angstrom": 0.019, "structure_from_learned_potential": {"lattice_angstrom": [[11.79, 0.0, 0.0], [0.0, 11.79, 0.0], [0.0, 0.0, 11.79]], "sites_fractional": [["O", 0.4607, 0.7422, 0.0189], ["O", 0.4647, 0.8374, 0.7727], ["O", 0.5772, 0.1852, 0.1691], ["O", 0.1396, 0.2089, 0.486], ["O", 0.8532, 0.1238, 0.8784], ["O", 0.1673, 0.6638, 0.2469], ["O", 0.7784, 0.9169, 0.361], ["Zn", 0.9004, 0.0223, 0.3341], ["Zn", 0.388, 0.5008, 0.2669], ["Zn", 0.8877, 0.5964, 0.0924], ["O", 0.9041, 0.2326, 0.1008], ["O", 0.1808, 0.8345, 0.0739], ["O", 0.3519, 0.3385, 0.6051], ["O", 0.223, 0.9283, 0.8603], ["Y", 0.2465, 0.5527, 0.6219], ["O", 0.805, 0.5661, 0.7683], ["Zn", 0.1602, 0.512, 0.8971], ["Y", 0.4048, 0.6654, 0.847], ["Zn", 0.1857, 0.3282, 0.3843], ["Zn", 0.5116, 0.187, 0.0189], ["O", 0.4597, 0.0415, 0.6134], ["Zn", 0.9626, 0.3624, 0.0101], ["Zn", 0.034, 0.127, 0.1105], ["Y", 0.4503, 0.3795, 0.462], ["Zn", 0.1298, 0.5088, 0.21], ["Zn", 0.8007, 0.7813, 0.9854], ["Y", 0.2982, 0.6916, 0.1129], ["O", 0.9206, 0.2773, 0.6979], ["O", 0.2938, 0.4299, 0.8456], ["Y", 0.9598, 0.4466, 0.7623], ["Y", 0.4542, 0.3829, 0.7603], ["Y", 0.5838, 0.6697, 0.151], ["Zn", 0.3245, 0.8352, 0.6744], ["O", 0.5023, 0.5056, 0.9238], ["Zn", 0.7043, 0.5332, 0.6339], ["Zn", 0.4043, 0.9461, 0.4851], ["Y", 0.0628, 0.8179, 0.2277], ["O", 0.6956, 0.6914, 0.3116], ["O", 0.5782, 0.504, 0.5058], ["O", 0.4277, 0.5618, 0.69], ["Zn", 0.993, 0.1725, 0.809], ["O", 0.073, 0.4884, 0.6221], ["Y", 0.7907, 0.7676, 0.5059], ["O", 0.8209, 0.5622, 0.5028], ["O", 0.5726, 0.2439, 0.4095], ["Y", 0.29, 0.1562, 0.6077], ["O", 0.3282, 0.0842, 0.4353], ["O", 0.3864, 0.1958, 0.7887], ["O", 0.0138, 0.0053, 0.4554], ["Zn", 0.2695, 0.2474, 0.1664], ["Y", 0.1244, 0.7703, 0.8896], ["Y", 0.6959, 0.5211, 0.3725], ["Y", 0.0801, 0.8547, 0.5319], ["O", 0.0288, 0.6039, 0.8556], ["O", 0.9427, 0.7474, 0.6116], ["O", 0.6533, 0.0757, 0.7484], ["O", 0.4051, 0.7846, 0.5246], ["Zn", 0.6328, 0.9174, 0.2767], ["O", 0.6479, 0.6934, 0.618], ["O", 0.7615, 0.1789, 0.5677], ["Y", 0.2719, 0.9939, 0.0324], ["Y", 0.4833, 0.0348, 0.7967], ["O", 0.925, 0.8202, 0.871], ["O", 0.7638, 0.367, 0.2973], ["O", 0.1462, 0.1696, 0.7403], ["O", 0.1619, 0.6802, 0.5122], ["Y", 0.2941, 0.715, 0.388], ["Y", 0.4541, 0.1324, 0.3025], ["Zn", 0.4983, 0.647, 0.5642], ["O", 0.1176, 0.2374, 0.2336], ["O", 0.7364, 0.6157, 0.0328], ["O", 0.8339, 0.3714, 0.9058], ["O", 0.8894, 0.1846, 0.3751], ["Zn", 0.6149, 0.3279, 0.2222], ["O", 0.2478, 0.6391, 0.9504], ["Y", 0.6911, 0.4838, 0.8991], ["O", 0.019, 0.0032, 0.2155], ["Zn", 0.1326, 0.0012, 0.7503], ["O", 0.4607, 0.0197, 0.9862], ["O", 0.5541, 0.479, 0.237], ["Zn", 0.5575, 0.8816, 0.9987], ["O", 0.3022, 0.0794, 0.199], ["O", 0.5426, 0.9856, 0.3856], ["O", 0.4226, 0.6788, 0.2506], ["Zn", 0.9098, 0.6938, 0.7623], ["O", 0.2437, 0.7067, 0.7409], ["Zn", 0.7371, 0.2429, 0.4167], ["O", 0.1882, 0.8741, 0.3625], ["O", 0.9813, 0.4757, 0.132], ["Y", 0.9456, 0.3219, 0.2635], ["O", 0.9505, 0.7482, 0.3753], ["Y", 0.165, 0.0678, 0.3451], ["O", 0.3426, 0.3143, 0.315], ["O", 0.1487, 0.1277, 0.9978], ["O", 0.3369, 0.5318, 0.4349], ["O", 0.7329, 0.9023, 0.6259], ["O", 0.6842, 0.8525, 0.8859], ["O", 0.977, 0.0175, 0.6946], ["Y", 0.2313, 0.252, 0.8857], ["Y", 0.6375, 0.0438, 0.5535], ["Zn", 0.8211, 0.7824, 0.2602], ["Y", 0.0064, 0.5826, 0.4755], ["O", 0.6415, 0.4003, 0.7274], ["Y", 0.968, 0.1587, 0.5552], ["O", 0.0684, 0.444, 0.3546], ["O", 0.0767, 0.3639, 0.8973], ["Zn", 0.7771, 0.2187, 0.9972], ["O", 0.906, 0.758, 0.1214], ["O", 0.6326, 0.2623, 0.9323], ["Zn", 0.6237, 0.807, 0.7314], ["Zn", 0.3795, 0.4376, 0.0093], ["Y", 0.7415, 0.2404, 0.754], ["O", 0.2847, 0.4915, 0.1363], ["O", 0.3627, 0.2731, 0.0332], ["Y", 0.8213, 0.9612, 0.787], ["O", 0.2221, 0.9519, 0.6158], ["O", 0.6486, 0.8486, 0.1361]]}, "structure_after_r2scan": {"lattice_angstrom": [[11.615, 0.033, 0.191], [0.033, 11.762, -0.072], [0.191, -0.072, 11.953]], "sites_fractional": [["O", 0.4583, 0.7471, 0.0173], ["O", 0.4604, 0.8369, 0.7718], ["O", 0.5813, 0.1864, 0.1691], ["O", 0.1396, 0.2107, 0.4882], ["O", 0.8522, 0.1247, 0.8736], ["O", 0.1684, 0.6642, 0.2517], ["O", 0.7841, 0.91, 0.3545], ["Zn", 0.8986, 0.0245, 0.3337], ["Zn", 0.3878, 0.4978, 0.2658], ["Zn", 0.9167, 0.6025, 0.0444], ["O", 0.9036, 0.2322, 0.1015], ["O", 0.181, 0.8335, 0.0787], ["O", 0.3501, 0.3406, 0.6061], ["O", 0.2168, 0.9289, 0.8671], ["Y", 0.2448, 0.5601, 0.6192], ["O", 0.8085, 0.5637, 0.7635], ["Zn", 0.158, 0.508, 0.9142], ["Y", 0.4004, 0.6679, 0.8481], ["Zn", 0.1834, 0.3279, 0.3822], ["Zn", 0.5152, 0.1859, 0.0208], ["O", 0.4564, 0.0391, 0.6141], ["Zn", 0.9628, 0.3622, 0.0133], ["Zn", 0.0353, 0.127, 0.116], ["Y", 0.4477, 0.3735, 0.4598], ["Zn", 0.1256, 0.5115, 0.2114], ["Zn", 0.7941, 0.7895, 0.9935], ["Y", 0.2981, 0.6892, 0.1136], ["O", 0.9232, 0.2805, 0.6979], ["O", 0.2964, 0.4278, 0.8577], ["Y", 0.9624, 0.4467, 0.7694], ["Y", 0.4517, 0.386, 0.7559], ["Y", 0.5854, 0.6682, 0.1392], ["Zn", 0.3212, 0.8324, 0.6764], ["O", 0.5025, 0.5144, 0.9256], ["Zn", 0.7077, 0.5305, 0.6295], ["Zn", 0.4034, 0.9424, 0.4876], ["Y", 0.0636, 0.8192, 0.2337], ["O", 0.6856, 0.6988, 0.3033], ["O", 0.5742, 0.5009, 0.5005], ["O", 0.4234, 0.5644, 0.6914], ["Zn", 0.9938, 0.1801, 0.809], ["O", 0.0704, 0.4988, 0.6295], ["Y", 0.7886, 0.771, 0.5023], ["O", 0.8154, 0.564, 0.4941], ["O", 0.5695, 0.2237, 0.4273], ["Y", 0.2883, 0.157, 0.6083], ["O", 0.3304, 0.0835, 0.4367], ["O", 0.3898, 0.1988, 0.7851], ["O", 0.0114, 0.0047, 0.4533], ["Zn", 0.2754, 0.2436, 0.169], ["Y", 0.117, 0.7735, 0.901], ["Y", 0.6912, 0.5276, 0.3655], ["Y", 0.078, 0.8611, 0.5389], ["O", 0.0122, 0.5971, 0.8972], ["O", 0.9359, 0.7485, 0.6109], ["O", 0.6515, 0.0796, 0.7457], ["O", 0.4025, 0.7793, 0.5266], ["Zn", 0.6397, 0.8968, 0.2761], ["O", 0.6488, 0.6905, 0.6183], ["O", 0.7632, 0.183, 0.5692], ["Y", 0.2743, 0.9909, 0.0369], ["Y", 0.4807, 0.0341, 0.7946], ["O", 0.9231, 0.8221, 0.8678], ["O", 0.7585, 0.3659, 0.3007], ["O", 0.1492, 0.1665, 0.7474], ["O", 0.1598, 0.6854, 0.5135], ["Y", 0.2956, 0.7152, 0.3867], ["Y", 0.4618, 0.1227, 0.304], ["Zn", 0.4994, 0.6451, 0.5649], ["O", 0.1195, 0.2368, 0.2378], ["O", 0.7434, 0.6183, 0.0236], ["O", 0.8358, 0.3725, 0.9086], ["O", 0.8916, 0.1877, 0.3746], ["Zn", 0.6215, 0.3313, 0.2085], ["O", 0.2432, 0.6407, 0.9533], ["Y", 0.6906, 0.4859, 0.8986], ["O", 0.0242, 0.0039, 0.218], ["Zn", 0.1304, 0.9994, 0.7558], ["O", 0.4625, 0.0231, 0.9824], ["O", 0.5584, 0.4806, 0.2264], ["Zn", 0.5574, 0.8846, 0.9957], ["O", 0.309, 0.0752, 0.2015], ["O", 0.5445, 0.9731, 0.3834], ["O", 0.424, 0.6764, 0.2463], ["Zn", 0.8972, 0.6997, 0.762], ["O", 0.2329, 0.7081, 0.7463], ["Zn", 0.7359, 0.2469, 0.4191], ["O", 0.1909, 0.8751, 0.3648], ["O", 0.9825, 0.4766, 0.1313], ["Y", 0.9451, 0.3251, 0.2618], ["O", 0.9479, 0.7401, 0.3742], ["Y", 0.1677, 0.0675, 0.3467], ["O", 0.3468, 0.3125, 0.3133], ["O", 0.1561, 0.1282, 0.0069], ["O", 0.3345, 0.5291, 0.4327], ["O", 0.7275, 0.906, 0.6208], ["O", 0.683, 0.8544, 0.8789], ["O", 0.9794, 0.0121, 0.6864], ["Y", 0.236, 0.2482, 0.891], ["Y", 0.6331, 0.051, 0.5488], ["Zn", 0.8289, 0.7653, 0.2556], ["Y", 0.0044, 0.5848, 0.4783], ["O", 0.6427, 0.4031, 0.7267], ["Y", 0.9647, 0.1589, 0.5532], ["O", 0.0652, 0.445, 0.356], ["O", 0.0772, 0.3576, 0.8957], ["Zn", 0.7792, 0.2206, 0.9959], ["O", 0.9158, 0.7581, 0.116], ["O", 0.6339, 0.2678, 0.9346], ["Zn", 0.6223, 0.8091, 0.727], ["Zn", 0.3828, 0.4351, 0.0102], ["Y", 0.7402, 0.2427, 0.7542], ["O", 0.2855, 0.491, 0.1372], ["O", 0.3659, 0.2716, 0.0344], ["Y", 0.8188, 0.9632, 0.7808], ["O", 0.2229, 0.9517, 0.619], ["O", 0.6559, 0.8472, 0.1234]]}, "run_times": ["r²SCAN and HSE06 on the channel's crystal in our DFT code (8 atoms): 8 s on 16 vCPUs (Intel Xeon).", "melt, quench and vibrations of the glass with PET-MAD, 6 runs (117 atoms): 1,657 to 2,624 s each on 4 vCPUs (AMD EPYC).", "r²SCAN relaxation of the glass in our DFT code, 6 runs (117 atoms): 136 to 1,255 s each on 16 vCPUs (AMD EPYC, Intel Xeon).", "levels of the glass in our DFT code, once with HSE06 and twice with dielectric-dependent PBE0, 6 runs (117 atoms): 314 to 1,320 s each on 16 vCPUs (AMD EPYC, Intel Xeon).", "melt and quench of the insulator on the channel with PET-MAD, 10 runs (288 atoms): 622 to 1,506 s each on 16 vCPUs (AMD EPYC, Intel Xeon).", "r²SCAN relaxation of the stack in our DFT code, 10 runs (384 atoms): 258 to 739 s each on 16 vCPUs (AMD EPYC, Intel Xeon)."]}